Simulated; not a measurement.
{"formula": "BaCu2GaSe4", "space_group": "I-42m", "property": "band gap", "method": {"name": "HSE06, without phonons or spin–orbit coupling", "program": "dft", "known_error": "In our tests HSE06 left no gap in two magnets that are measured to have one of about 1 eV or more."}, "notes": ["The calculation keeps the crystal's symmetry, so it could miss a gap that needs orbitals or charges to order, or atoms to pair."], "caution": "Some of these results are doubtful; see the notes after them.", "structure": {"cell": {"a": 6.753, "c": 8.467}, "sites": [["Ba", "2a", 0, 0, 0], ["Cu", "4d", 0, 0.5, 0.25], ["Ga", "2b", 0, 0, 0.5], ["Se", "8i", 0.201, 0.201, 0.3274]], "relaxed_in": "r²SCAN", "starting_structure": "a calculated one from the Alexandria database"}, "values": {"band_gap_eV": 0.0, "sizes_of_the_largest_moments_within_atomic_spheres_μB": {"Cu": 0.19}}, "ground_state": {"method": "r²SCAN", "program": "dft", "energy_above_hull_meV_per_atom": 73, "band_gap_eV": 0.0, "magnetic_order": "ferromagnetic", "kind_of_order_is_decided_in_this_method": false}, "notes_on_the_results": {"notes": ["It isn't counted as a half-metal in HSE06: the majority spin has a gap of 1.53 eV, but the Fermi level lies at or beyond its lower edge.", "HSE06's run for the gap ends with other moments than the ground state's: the net moment per formula unit goes from 0.23 to 0.92 μB.", "The remaining notes are on the crystal's structure and ground state.", "The magnetic order is undecided, since the lowest states are too close to rank with confidence. DFT often gives a metal weak moments that the real one lacks, so this one's may not be real."]}, "run_times": {"this_property": ["HSE06 single point with band energies (8 atoms, 5×5×5 k-mesh, bands at 8 k-points, spin-polarised): 2.0 min on 16 vCPUs (AMD EPYC).", "PBEsol+U single point (8 atoms, 16 k-points, spin-polarised): 7 s on 4 vCPUs (AMD EPYC).", "HSE06 single point (8 atoms, 5×5×5 k-mesh, spin-polarised): 43 s on 16 vCPUs (AMD EPYC).", "Together these used 43 vCPU-minutes."]}}